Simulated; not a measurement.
{"formula": "KGaH2", "space_group": "Cmcm", "property": "band gap", "method": {"name": "HSE06, without phonons or spin–orbit coupling, but for the values that name the coupling", "program": "dft", "known_error": "In our tests on 150 semiconductors to which it gave 1 to 4 eV, HSE06 missed the measured gap by 0.3 eV on average, and was up to about 1 eV too narrow in ionic ones."}, "notes": ["Coordinates of k are in the reciprocal axes of the conventional cell."], "structure": {"cell": {"a": 5.39, "b": 11.803, "c": 4.522}, "sites": [["K", "4c", 0, 0.1478, 0.25], ["Ga", "4c", 0, 0.4511, 0.25], ["H", "8g", 0.2291, 0.3599, 0.25]], "relaxed_in": "r²SCAN", "starting_structure": "a calculated one from the Materials Cloud three-dimensional crystals database, as copied in the data set Massive Atomic Diversity"}, "values": {"band_gap_eV": 1.8, "gap_type": "direct", "valence_top_at": "zone-boundary point k = (0, 1, 0)", "conduction_bottom_at": "zone-boundary point k = (0, 1, 0)", "least_direct_gap_eV": 1.8, "band_gap_with_spin_orbit_eV": 1.8}, "ground_state": {"method": "r²SCAN", "program": "dft", "energy_above_hull_meV_per_atom": 0, "band_gap_eV": 1.46, "magnetic_order": "none"}, "notes_on_the_results": {"notes": ["The valence bands are as high at Γ, to within 0.01 eV.", "Spin–orbit coupling doesn't change the gap in r²SCAN on this structure, and so is taken not to change HSE06's."]}, "run_times": {"this_property": ["HSE06 single point with band energies (8 atoms, 90 k-points, bands at 4 k-points): 17 s on 16 vCPUs (AMD EPYC).", "r²SCAN+SOC single point with band energies (8 atoms, 75 k-points, with a search for the band edges over many further k-points): 6 s on 16 vCPUs (AMD EPYC).", "Together these used 6.1 vCPU-minutes.", "Of these, the runs added for a study of the band edges with spin–orbit coupling (methods run: r²SCAN+SOC) used 96 vCPU-seconds.", "A calculation may also rest on runs that weren't added for it."]}}